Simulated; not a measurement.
{"formula": "La2TaPt3Si4", "space_group": "P-4m2", "property": "electric field gradients and quadrupole couplings", "method": {"name": "r²SCAN", "program": "dft", "known_error": "These runs use's own PAW data, which differ from the ground state's."}, "notes": ["The gradients are for atoms at rest. Vzz is the tensor's principal value of largest size. A coupling is the size of eQVzz/h, for the isotope's tabulated quadrupole moment Q (Stone, IAEA, INDC(NDS)-0833, 2021). A site's number counts its element's sites in the structure's order.", "Spin–orbit coupling is left out, which can move the gradients at and beside Ta and Pt. In our tests it moved some heavy elements' by next to nothing, and Bi's in Bi₂Se₃ by over half."], "caution": "Some of these results are doubtful; see the notes after them.", "values": {"sites": {"La": {"Vzz_1e21_V_per_m2": 2.75, "asymmetry": 0.84, "isotope": "139La", "quadrupole_coupling_size_MHz": 13.7, "highest_NQR_line_MHz": 2.72}, "Ta": {"Vzz_1e21_V_per_m2": 1.22, "asymmetry": 0.0, "isotope": "181Ta", "quadrupole_coupling_size_MHz": 93.2, "highest_NQR_line_MHz": 20.0}, "Pt1": {"Vzz_1e21_V_per_m2": 17.9, "asymmetry": 0.0, "Vzz_axis": "along c"}, "Pt2": {"Vzz_1e21_V_per_m2": -5.58, "asymmetry": 0.16, "Vzz_axis": "at right angles to c"}, "Si1": {"Vzz_1e21_V_per_m2": -3.05, "asymmetry": 0.0}, "Si2": {"Vzz_1e21_V_per_m2": -2.73, "asymmetry": 0.0}, "Si3": {"Vzz_1e21_V_per_m2": -3.89, "asymmetry": 0.61}}}, "structure": {"cell": {"a": 4.263, "c": 10.318}, "sites": [["La", "2g", 0, 0.5, 0.263], ["Ta", "1a", 0, 0, 0], ["Pt", "1b", 0.5, 0.5, 0], ["Pt", "2g", 0, 0.5, 0.6153], ["Si", "1c", 0.5, 0.5, 0.5], ["Si", "1d", 0, 0, 0.5], ["Si", "2g", 0, 0.5, 0.8588]], "relaxed_in": "r²SCAN", "starting_structure": "a calculated one from the Alexandria database"}, "ground_state": {"method": "r²SCAN", "program": "dft", "energy_above_hull_meV_per_atom": 55, "magnetic_order": "none"}, "notes_on_the_results": {"notes": ["By Löwdin's projections in the DFT code, Pt1's d orbitals hold 8.91 electrons, and dxy + dx²−y² − (dxz + dyz)/2 − dz² is −0.08, with z along the axis of Vzz; Pt2's d orbitals hold 8.91 electrons, and dxy + dx²−y² − (dxz + dyz)/2 − dz² is +0.04, with z along the axis of Vzz. These counts move charge from anions to cations, so they compare only between sites with like neighbours, and to about 0.03 electron. A positive imbalance makes Vzz more positive, but uneven p orbitals, which aren't counted, often outweigh it.", "The gradient at Pt1 and Pt2 is what is left of large parts that cancel.", "At La, Ta, Si1, Si2 and Si3, a coarser mesh of k-points may change the gradient by up to a quarter, or by 0.04 × 10²¹ V/m² where it is small.", "We haven't compared a gradient at Pt1 and Pt2 with measurement, so the known error doesn't cover it.", "Where the asymmetry is near 1, Vzz's sign and axis say little."]}, "run_times": {"this_property": ["r²SCAN single point with electric field gradients (10 atoms, 2,250 k-points): 4.9 min on 4 vCPUs (Intel Xeon).", "r²SCAN single point with electric field gradients on a coarser k-mesh as a check (10 atoms, 968 k-points): 1.7 min on 4 vCPUs (Intel Xeon).", "r²SCAN single point (10 atoms, 486 k-points): 29 s on 4 vCPUs (AMD EPYC).", "Together these used 29 vCPU-minutes."]}}